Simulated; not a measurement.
{"formula": "LaScSb", "space_group": "I4/mmm", "property": "surface energy and work function", "of": {"face": "(1 0 3)", "termination": "half a plane of Sc, with Sb at 0.47 Å beneath it as cut"}, "method": {"name": "r²SCAN+rVV10 on a slab", "program": "dft", "known_error": "In our r²SCAN tests on four faces of Fe and Ni, work functions were 0.25 to 1.0 eV too low, and Fe's mean surface energy matched measurement; other magnets' are untested."}, "notes": ["The slab was started in the crystal's magnetic order, and no other was tried at the face.", "The surface stress is rough: in our test on one face of a metal, it went from 0.8 to 1.9 N/m with the mesh and the thickness.", "The moments are sizes, for each element's outermost atoms, however deep those lie. Each is within a sphere whose radius is about 0.4 of its atom's shortest bond, so a change in that bond at the face changes the value by that alone.", "The cut leaves half of one plane on each side, and a face that ends in a whole plane can have very different values.", "The slab is bare and stoichiometric. A learned potential (PET-OMat) chose its cut and starting positions, from which r²SCAN+rVV10 relaxed it. A reconstruction may have been missed, and no other thickness was tried.", "The values leave out spin–orbit coupling.", "The remaining notes are on the crystal's structure and ground state.", "r²SCAN+rVV10 can give a metal moments that are too large, or that the real one lacks, and can choose the wrong order."], "caution": "Some of these results are doubtful; see the notes after them.", "values": {"surface_energy_J_per_m2": 1.2, "work_function_eV": 3.46, "tensile_surface_stress_averaged_over_directions_N_per_m": 0.9, "outer_atoms_move_out_from_slab_middle_A": {"Sc": -0.14}, "moment_within_spheres_of_topmost_atoms_μB": {"Sc": 0.52, "La": 0.19}, "their_moment_within_spheres_in_the_crystal_μB": {"Sc": 0.66, "La": 0.33}}, "structure": {"cell": {"a": 4.483, "c": 17.101}, "sites": [["La", "4e", 0, 0, 0.1767], ["Sc", "4c", 0, 0.5, 0], ["Sb", "4e", 0, 0, 0.3778]], "relaxed_in": "r²SCAN+rVV10", "starting_structure": "a calculated one from the Materials Project", "slab": {"atoms": 36, "thickness_A": 10.6, "surface_cell": {"a": 4.48, "b": 21.76, "gamma": 90.0}}}, "ground_state": {"method": "r²SCAN+rVV10", "program": "dft", "energy_above_hull_meV_per_atom": 0, "magnetic_order": "ferromagnetic"}, "notes_on_the_results": {"notes": ["The final run, on a finer mesh than the relaxation's, leaves forces of up to 0.19 eV/Å, so the moves are rough.", "The cut breaks 12.3 La–Sb (3.30 to 3.44 Å), 8.2 La–Sc (3.76 Å), 4.1 La–La (4.04 Å), 4.1 Sc–Sb (3.06 Å) and 4.1 Sc–Sc (3.17 Å) bonds per nm², for the two new faces together.", "Another cut of this face gives 1.19 J/m², as the mean of its two sides.", "The remaining notes are on the crystal's structure and ground state.", "Learned potentials relaxed some other structures of this formula and put them higher, and DFT didn't calculate them, so one may still be lower.", "Spin–orbit coupling takes the ground state's density of states at the Fermi level from 0.70 to 1.00 per eV per atom. So large a change may come from a sharp peak, and is then unreliable."]}, "run_times": {"this_property": ["The learned potential PET-OMat, first guess at the structure, which DFT may not use (6 atoms): 9 s on 4 vCPUs (Intel Xeon).", "The learned potential PET-OMat, screening and relaxations of candidate slabs, 3 runs (at most 96 atoms): from 29 s (1 face) to 2.7 min (12 faces) on 16 vCPUs, summing to 3.9 min.", "r²SCAN+rVV10 relaxation in a fixed cell, 6 runs (spin-polarised, cell with vacuum): from 42 s (12 atoms, 81 k-points, 5 steps) to 14 min (36 atoms, 18 k-points, 8 steps) on 16 vCPUs (AMD EPYC), summing to 42 min.", "r²SCAN+rVV10 single point, 9 runs (spin-polarised): from 29 s (12 atoms, 169 k-points, cell with vacuum) to 5.5 min (18 atoms, 78 k-points, cell with vacuum) on 16 vCPUs (AMD EPYC), summing to 21 min.", "r²SCAN+rVV10 single point, 2 runs (spin-polarised, cell with vacuum): 7.0 min (36 atoms, 52 k-points) and 9.2 min (18 atoms, 65 k-points) on 16 vCPUs (AMD EPYC).", "Together these used 22 vCPU-hours.", "These runs were for 6 cuts of its faces together."]}}